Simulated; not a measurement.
{"material": "amorphous Nb₀.₈Ga₀.₂O₂.₃ on Si", "family": "amorphous insulators on silicon, germanium and other cubic channels", "design": {"channel": "Si", "host": "Nb", "guest": "Ga", "share": 0.2, "nitrogen": 0}, "what": "one periodic stack of amorphous Nb₀.₈Ga₀.₂O₂.₃ and Si(001), with two interfaces", "formula": "Ga7Nb27O94Si88", "method": "A stack is periodic, with two abrupt interfaces on Si(001), and has no native oxide, interlayer, hydrogen or fixed charge. The insulator has just enough extra anions to take the electrons of the faces' cut bonds. The insulator was melted and quenched between the faces by the learned potential PET-MAD, with every mass set to 25 u, under restraints that keep the channel whole, its back bonds free of anions, the anions apart and the film unpolarised. Then r²SCAN relaxed it for up to about eight steps at one k-point, with the channel's inner planes held, and lined up the two sides by the potentials at their atoms. The insulator's edges are medians over 6 cells of the glass alone, which PET-MAD quenched and r²SCAN relaxed. They are from PBE0 with 1/ε∞ of exact exchange, in one snapshot of PET-MAD's zero-point and 300 K vibrations. The channel's edges are HSE06's at r²SCAN's lattice, with the valence edge raised as spin–orbit coupling raises r²SCAN's. The code is our DFT code, but for the channel's lattice and spin–orbit shift and the glass's ε∞, which are VASP's.", "check_against_measurements": {"summary": "This method failed its check, against internal photoemission from one group on 12 channels and photoemission from seven groups on silicon. Between channels, a change in the insulator's conduction edge over the channel's valence edge was 0.68 eV off (root mean square), where 0.5 was allowed and predicting no change gives 0.70. A change of insulator was 0.69 eV off for electrons, against 0.64, and 0.87 for holes, against 0.92. Without silica, both were about twice as far off as predicting no change. Against internal photoemission, the conduction edges of insulators other than silica lay 0.5 eV too low on silicon, on average, and 0.5 eV too high on germanium. Barriers for holes were 0.7 eV too high on average, and Al₂O₃'s and HfO₂'s on silicon 0.9 to 2.3 eV too high. Nine of the alloy channels weren't compared, SiGe among them. The channel's gap, which the barrier for electrons subtracts, is unchecked, as are the density, the permittivity and the bonds.", "properties": {}}, "caveats": ["The potential feels no long-range field, and it sets where the ions near the interface end up, and so the interface's dipole. Melting eight pairs again in r²SCAN moved their mean barriers by up to 0.7 eV, and the standard errors leave that out.", "A stack has a gap if r²SCAN gives it over 0.3 eV at its one k-point. The others are averaged in, and the mean is unsound if they are the majority.", "By our own rule, a cell is partly crystallised if its cations' strongest Bragg peak is over half a perfect crystal's. Glassy ones have 0.15 to 0.4 of it, and some lie between.", "The hybrid's gaps of these glasses can miss those of real films by about 2 eV either way. Silica's is 9.9 eV against a measured 8.9 (Afanas'ev and Stesmans, 2000)."], "this_stack": {"electron_barrier_ev": 0.219, "hole_barrier_ev": 4.261, "r2scan_gap_at_one_k_point_ev": 0.047}, "mean_of_all_stacks": {"electron_barrier_ev": 0.41, "hole_barrier_ev": 4.07, "percent_with_a_gap": 50.0}, "partly_crystallised": false, "strongest_bragg_peak_of_the_cations": 0.305, "mean_atom_of_the_channel_faces": {"bonds_to_insulator_anions": 2.0, "bonds_to_insulator_cations": 0.0, "bonds_along_the_face": 0.0, "share_with_under_four_bonds": 0.0}, "largest_force_left_ev_angstrom": 0.089, "quench_ps": 13.8, "structure_from_learned_potential": {"lattice_angstrom": [[10.88, 0.0, 0.0], [0.0, 10.88, 0.0], [0.0, 0.0, 35.982]], "sites_fractional": [["Si", 0.9512, 0.9529, 0.3855], ["Si", 0.2649, 0.2435, 0.3849], ["Si", 0.0171, 0.5148, 0.3784], ["Si", 0.2264, 0.7234, 0.3762], ["Si", 0.5199, 0.0122, 0.3798], ["Si", 0.7238, 0.2193, 0.3769], ["Si", 0.5316, 0.5602, 0.3834], ["Si", 0.7491, 0.7488, 0.3717], ["Si", 0.1325, 0.3673, 0.3444], ["Si", 0.3734, 0.1185, 0.3423], ["Si", 0.1134, 0.8737, 0.3442], ["Si", 0.3804, 0.6303, 0.34], ["Si", 0.6185, 0.383, 0.346], ["Si", 0.8719, 0.1116, 0.3425], ["Si", 0.623, 0.8786, 0.3378], ["Si", 0.8763, 0.6168, 0.3383], ["Si", 0.0012, 0.2458, 0.3055], ["Si", 0.2443, 0.9968, 0.3047], ["Si", 0.9991, 0.7493, 0.3025], ["Si", 0.2518, 0.4963, 0.304], ["Si", 0.4968, 0.2528, 0.3051], ["Si", 0.7506, 0.9997, 0.3011], ["Si", 0.4993, 0.7527, 0.3012], ["Si", 0.7452, 0.4935, 0.3032], ["Si", 0.125, 0.125, 0.2646], ["Si", 0.375, 0.375, 0.2646], ["Si", 0.125, 0.625, 0.2646], ["Si", 0.375, 0.875, 0.2646], ["Si", 0.625, 0.125, 0.2646], ["Si", 0.875, 0.375, 0.2646], ["Si", 0.625, 0.625, 0.2646], ["Si", 0.875, 0.875, 0.2646], ["Si", 0.0, 0.0, 0.2268], ["Si", 0.25, 0.25, 0.2268], ["Si", 0.0, 0.5, 0.2268], ["Si", 0.25, 0.75, 0.2268], ["Si", 0.5, 0.0, 0.2268], ["Si", 0.75, 0.25, 0.2268], ["Si", 0.5, 0.5, 0.2268], ["Si", 0.75, 0.75, 0.2268], ["Si", 0.125, 0.375, 0.189], ["Si", 0.375, 0.125, 0.189], ["Si", 0.125, 0.875, 0.189], ["Si", 0.375, 0.625, 0.189], ["Si", 0.625, 0.375, 0.189], ["Si", 0.875, 0.125, 0.189], ["Si", 0.625, 0.875, 0.189], ["Si", 0.875, 0.625, 0.189], ["Si", 0.0, 0.25, 0.1512], ["Si", 0.25, 0.0, 0.1512], ["Si", 0.0, 0.75, 0.1512], ["Si", 0.25, 0.5, 0.1512], ["Si", 0.5, 0.25, 0.1512], ["Si", 0.75, 0.0, 0.1512], ["Si", 0.5, 0.75, 0.1512], ["Si", 0.75, 0.5, 0.1512], ["Si", 0.125, 0.125, 0.1134], ["Si", 0.375, 0.375, 0.1134], ["Si", 0.125, 0.625, 0.1134], ["Si", 0.375, 0.875, 0.1134], ["Si", 0.625, 0.125, 0.1134], ["Si", 0.875, 0.375, 0.1134], ["Si", 0.625, 0.625, 0.1134], ["Si", 0.875, 0.875, 0.1134], ["Si", 0.0004, 0.999, 0.0751], ["Si", 0.249, 0.2503, 0.0753], ["Si", 0.9986, 0.4997, 0.0764], ["Si", 0.2534, 0.7462, 0.0758], ["Si", 0.5007, 0.9991, 0.0766], ["Si", 0.7485, 0.2511, 0.0759], ["Si", 0.4987, 0.5009, 0.0742], ["Si", 0.7498, 0.7494, 0.0748], ["Si", 0.121, 0.3739, 0.0383], ["Si", 0.3735, 0.1215, 0.0393], ["Si", 0.1266, 0.8697, 0.0391], ["Si", 0.3752, 0.6246, 0.035], ["Si", 0.6252, 0.3759, 0.0372], ["Si", 0.8729, 0.1247, 0.0384], ["Si", 0.621, 0.8735, 0.038], ["Si", 0.8721, 0.6193, 0.0381], ["Si", 0.9748, 0.2705, 0.0011], ["Si", 0.2694, 0.9765, 0.0023], ["Si", 0.0189, 0.7249, 0.0028], ["Si", 0.2217, 0.5177, 0.0004], ["Si", 0.5174, 0.2261, 0.0028], ["Si", 0.7241, 0.0221, 0.0022], ["Si", 0.4803, 0.7736, 0.9977], ["Si", 0.7677, 0.479, 0.998], ["O", 0.775, 0.9763, 0.962], ["Nb", 0.8621, 0.8749, 0.9288], ["O", 0.4002, 0.7399, 0.4805], ["Nb", 0.951, 0.2279, 0.712], ["O", 0.8376, 0.3116, 0.8235], ["Ga", 0.8868, 0.9691, 0.6641], ["Ga", 0.1934, 0.3895, 0.7079], ["O", 0.119, 0.1085, 0.8221], ["O", 0.251, 0.5008, 0.5473], ["O", 0.9341, 0.698, 0.4699], ["Nb", 0.0324, 0.0063, 0.7824], ["O", 0.2252, 0.6459, 0.6168], ["O", 0.0556, 0.0624, 0.5103], ["O", 0.0028, 0.5128, 0.5283], ["O", 0.1922, 0.1689, 0.6107], ["Nb", 0.0966, 0.5332, 0.5681], ["Ga", 0.321, 0.6079, 0.463], ["O", 0.065, 0.33, 0.7352], ["O", 0.4512, 0.8927, 0.7916], ["O", 0.8008, 0.9833, 0.71], ["O", 0.8728, 0.3736, 0.9904], ["O", 0.4564, 0.2696, 0.9629], ["O", 0.8027, 0.2307, 0.7386], ["Nb", 0.1034, 0.1096, 0.5568], ["O", 0.6291, 0.1154, 0.5743], ["O", 0.9449, 0.3349, 0.6701], ["O", 0.4735, 0.9448, 0.4167], ["O", 0.2625, 0.8775, 0.6406], ["O", 0.387, 0.4295, 0.6438], ["O", 0.1978, 0.2922, 0.6655], ["Nb", 0.7282, 0.2135, 0.7954], ["O", 0.1836, 0.9099, 0.7823], ["O", 0.9555, 0.7885, 0.968], ["Ga", 0.6265, 0.6276, 0.9286], ["Nb", 0.7749, 0.3002, 0.4646], ["O", 0.0631, 0.4143, 0.6063], ["O", 0.5894, 0.3109, 0.7843], ["O", 0.3688, 0.3128, 0.577], ["O", 0.9643, 0.4851, 0.4191], ["O", 0.4517, 0.2323, 0.5166], ["O", 0.6592, 0.0559, 0.7635], ["Nb", 0.3381, 0.2629, 0.6249], ["Nb", 0.1087, 0.8156, 0.6149], ["O", 0.1244, 0.6178, 0.3837], ["Nb", 0.0969, 0.0978, 0.9282], ["O", 0.7683, 0.9632, 0.6277], ["O", 0.4941, 0.5032, 0.9268], ["O", 0.4565, 0.1538, 0.6365], ["Nb", 0.2743, 0.2175, 0.8466], ["O", 0.1608, 0.5632, 0.4671], ["Ga", 0.6017, 0.1413, 0.5241], ["O", 0.2502, 0.2132, 0.4852], ["O", 0.8196, 0.9168, 0.8805], ["O", 0.6134, 0.6522, 0.878], ["O", 0.2614, 0.4501, 0.9609], ["O", 0.1688, 0.1744, 0.4127], ["O", 0.0392, 0.086, 0.7384], ["O", 0.2783, 0.7495, 0.4175], ["O", 0.2669, 0.9792, 0.4656], ["Nb", 0.983, 0.22, 0.8419], ["O", 0.5503, 0.9099, 0.8737], ["O", 0.2067, 0.0413, 0.9666], ["O", 0.6466, 0.6568, 0.3929], ["Nb", 0.6469, 0.101, 0.7074], ["O", 0.3553, 0.3263, 0.882], ["O", 0.3359, 0.8775, 0.714], ["O", 0.5385, 0.9817, 0.6913], ["O", 0.5116, 0.0116, 0.5048], ["O", 0.8, 0.2642, 0.413], ["Nb", 0.4137, 0.8702, 0.6637], ["O", 0.6095, 0.3359, 0.4568], ["Nb", 0.3509, 0.0699, 0.5019], ["Nb", 0.5411, 0.9874, 0.8319], ["O", 0.9275, 0.871, 0.7743], ["O", 0.6515, 0.1291, 0.8342], ["O", 0.0265, 0.9487, 0.9192], ["O", 0.6843, 0.8753, 0.8133], ["O", 0.9976, 0.0006, 0.4266], ["O", 0.9705, 0.1737, 0.5901], ["Nb", 0.3154, 0.579, 0.6544], ["Nb", 0.7547, 0.8906, 0.7621], ["O", 0.7784, 0.7304, 0.9186], ["O", 0.2158, 0.1399, 0.895], ["O", 0.5448, 0.7303, 0.9608], ["O", 0.37, 0.4467, 0.4852], ["O", 0.6955, 0.1605, 0.6606], ["O", 0.3878, 0.0864, 0.8381], ["Nb", 0.3327, 0.9491, 0.7603], ["O", 0.3406, 0.3014, 0.8054], ["O", 0.0375, 0.6936, 0.5828], ["O", 0.4573, 0.5386, 0.4229], ["O", 0.7143, 0.5267, 0.9601], ["O", 0.0291, 0.2143, 0.9628], ["O", 0.7434, 0.187, 0.5033], ["O", 0.841, 0.6797, 0.8391], ["O", 0.0898, 0.9466, 0.5846], ["Nb", 0.305, 0.3396, 0.5254], ["O", 0.5363, 0.2266, 0.7188], ["O", 0.621, 0.1251, 0.9915], ["O", 0.5131, 0.916, 0.6224], ["O", 0.9974, 0.8442, 0.6522], ["O", 0.3733, 0.877, 0.9893], ["O", 0.1499, 0.2765, 0.5443], ["O", 0.845, 0.8461, 0.3934], ["Ga", 0.372, 0.8549, 0.4454], ["O", 0.9807, 0.1139, 0.6672], ["Nb", 0.0849, 0.119, 0.4563], ["Nb", 0.988, 0.551, 0.47], ["Nb", 0.7296, 0.7655, 0.8602], ["O", 0.2037, 0.5503, 0.6915], ["O", 0.3738, 0.2992, 0.4099], ["Nb", 0.3875, 0.3849, 0.9302], ["O", 0.2773, 0.0515, 0.5478], ["O", 0.1179, 0.3226, 0.846], ["O", 0.9713, 0.2319, 0.4631], ["O", 0.8944, 0.0996, 0.8044], ["O", 0.6907, 0.7658, 0.7413], ["O", 0.3502, 0.1193, 0.7552], ["O", 0.9651, 0.1712, 0.8892], ["Ga", 0.457, 0.3825, 0.4447], ["Nb", 0.0416, 0.2562, 0.6305], ["O", 0.8361, 0.443, 0.4819], ["Nb", 0.6251, 0.053, 0.6209], ["Nb", 0.4298, 0.2785, 0.7594], ["O", 0.6202, 0.1192, 0.3912], ["O", 0.3417, 0.3897, 0.7329], ["O", 0.4375, 0.7, 0.667], ["O", 0.1211, 0.6227, 0.9894]]}, "structure_after_r2scan": {"lattice_angstrom": [[10.88, 0.0, 0.0], [0.0, 10.88, 0.0], [0.0, 0.0, 35.982]], "sites_fractional": [["Si", 0.9518, 0.9574, 0.3831], ["Si", 0.2688, 0.25, 0.3828], ["Si", 0.02, 0.5183, 0.3763], ["Si", 0.2279, 0.7276, 0.3745], ["Si", 0.521, 0.0163, 0.378], ["Si", 0.7247, 0.2232, 0.3757], ["Si", 0.5327, 0.5654, 0.3809], ["Si", 0.7509, 0.7528, 0.3701], ["Si", 0.1338, 0.3698, 0.3435], ["Si", 0.374, 0.121, 0.3413], ["Si", 0.1142, 0.8777, 0.3434], ["Si", 0.3806, 0.6337, 0.3385], ["Si", 0.6191, 0.3865, 0.3457], ["Si", 0.8724, 0.1161, 0.3416], ["Si", 0.6233, 0.8816, 0.337], ["Si", 0.8774, 0.6192, 0.3375], ["Si", 0.0027, 0.2471, 0.3049], ["Si", 0.2456, 0.9984, 0.304], ["Si", 0.0006, 0.7509, 0.3021], ["Si", 0.2529, 0.4978, 0.3034], ["Si", 0.4986, 0.2546, 0.3047], ["Si", 0.752, 0.0014, 0.3007], ["Si", 0.5011, 0.7547, 0.3005], ["Si", 0.7462, 0.4953, 0.3028], ["Si", 0.125, 0.125, 0.2646], ["Si", 0.375, 0.375, 0.2646], ["Si", 0.125, 0.625, 0.2646], ["Si", 0.375, 0.875, 0.2646], ["Si", 0.625, 0.125, 0.2646], ["Si", 0.875, 0.375, 0.2646], ["Si", 0.625, 0.625, 0.2646], ["Si", 0.875, 0.875, 0.2646], ["Si", 0.0, 0.0, 0.2268], ["Si", 0.25, 0.25, 0.2268], ["Si", 0.0, 0.5, 0.2268], ["Si", 0.25, 0.75, 0.2268], ["Si", 0.5, 0.0, 0.2268], ["Si", 0.75, 0.25, 0.2268], ["Si", 0.5, 0.5, 0.2268], ["Si", 0.75, 0.75, 0.2268], ["Si", 0.125, 0.375, 0.189], ["Si", 0.375, 0.125, 0.189], ["Si", 0.125, 0.875, 0.189], ["Si", 0.375, 0.625, 0.189], ["Si", 0.625, 0.375, 0.189], ["Si", 0.875, 0.125, 0.189], ["Si", 0.625, 0.875, 0.189], ["Si", 0.875, 0.625, 0.189], ["Si", 0.0, 0.25, 0.1512], ["Si", 0.25, 0.0, 0.1512], ["Si", 0.0, 0.75, 0.1512], ["Si", 0.25, 0.5, 0.1512], ["Si", 0.5, 0.25, 0.1512], ["Si", 0.75, 0.0, 0.1512], ["Si", 0.5, 0.75, 0.1512], ["Si", 0.75, 0.5, 0.1512], ["Si", 0.125, 0.125, 0.1134], ["Si", 0.375, 0.375, 0.1134], ["Si", 0.125, 0.625, 0.1134], ["Si", 0.375, 0.875, 0.1134], ["Si", 0.625, 0.125, 0.1134], ["Si", 0.875, 0.375, 0.1134], ["Si", 0.625, 0.625, 0.1134], ["Si", 0.875, 0.875, 0.1134], ["Si", 0.0006, 0.9996, 0.0749], ["Si", 0.2492, 0.2506, 0.0752], ["Si", 0.9985, 0.5002, 0.076], ["Si", 0.2531, 0.7473, 0.0753], ["Si", 0.5012, 0.9995, 0.0765], ["Si", 0.7492, 0.2511, 0.0758], ["Si", 0.499, 0.5012, 0.0741], ["Si", 0.75, 0.7499, 0.0747], ["Si", 0.1221, 0.3745, 0.0377], ["Si", 0.3756, 0.1238, 0.0389], ["Si", 0.1271, 0.8726, 0.0381], ["Si", 0.3773, 0.6266, 0.0344], ["Si", 0.6275, 0.3778, 0.0368], ["Si", 0.8742, 0.1259, 0.0376], ["Si", 0.6228, 0.8752, 0.0375], ["Si", 0.8731, 0.6216, 0.0372], ["Si", 0.9741, 0.2737, 0.0008], ["Si", 0.2736, 0.9782, 0.0023], ["Si", 0.0218, 0.7257, 0.0023], ["Si", 0.2224, 0.5205, 0.0006], ["Si", 0.5222, 0.2269, 0.0029], ["Si", 0.7253, 0.0242, 0.0018], ["Si", 0.482, 0.7773, 0.9974], ["Si", 0.7699, 0.4808, 0.9976], ["O", 0.7796, 0.9773, 0.9615], ["Nb", 0.8684, 0.8763, 0.9291], ["O", 0.3997, 0.7474, 0.4789], ["Nb", 0.9613, 0.2445, 0.7103], ["O", 0.8467, 0.3221, 0.821], ["Ga", 0.9008, 0.984, 0.6639], ["Ga", 0.2049, 0.4104, 0.706], ["O", 0.1219, 0.108, 0.8202], ["O", 0.2607, 0.5144, 0.5451], ["O", 0.9533, 0.7047, 0.4639], ["Nb", 0.0433, 0.0166, 0.7797], ["O", 0.2366, 0.6563, 0.6136], ["O", 0.0662, 0.0754, 0.5091], ["O", 0.0153, 0.5319, 0.5262], ["O", 0.2009, 0.1879, 0.6085], ["Nb", 0.1087, 0.5501, 0.5661], ["Ga", 0.3275, 0.6157, 0.4586], ["O", 0.0736, 0.3508, 0.7321], ["O", 0.4605, 0.9084, 0.7905], ["O", 0.8154, 0.0014, 0.7087], ["O", 0.874, 0.3759, 0.9879], ["O", 0.462, 0.2758, 0.963], ["O", 0.8097, 0.2469, 0.7352], ["Nb", 0.1126, 0.1268, 0.5554], ["O", 0.641, 0.1327, 0.5742], ["O", 0.9526, 0.351, 0.6679], ["O", 0.4736, 0.9528, 0.4156], ["O", 0.2768, 0.8861, 0.6379], ["O", 0.3977, 0.4472, 0.6411], ["O", 0.2057, 0.313, 0.6632], ["Nb", 0.7362, 0.2253, 0.7936], ["O", 0.1915, 0.9178, 0.7737], ["O", 0.9613, 0.7864, 0.9658], ["Ga", 0.6299, 0.6341, 0.9291], ["Nb", 0.782, 0.3088, 0.4629], ["O", 0.0695, 0.4291, 0.6034], ["O", 0.6001, 0.3241, 0.7809], ["O", 0.377, 0.3272, 0.5752], ["O", 0.9688, 0.485, 0.4171], ["O", 0.4627, 0.2442, 0.5152], ["O", 0.6702, 0.0698, 0.761], ["Nb", 0.3478, 0.2794, 0.6231], ["Nb", 0.1196, 0.8307, 0.6132], ["O", 0.127, 0.6211, 0.382], ["Nb", 0.1037, 0.1032, 0.9291], ["O", 0.7832, 0.9823, 0.6266], ["O", 0.4951, 0.5125, 0.9275], ["O", 0.4649, 0.1691, 0.6343], ["Nb", 0.2846, 0.2304, 0.8483], ["O", 0.1716, 0.5564, 0.4633], ["Ga", 0.6095, 0.1517, 0.5243], ["O", 0.2648, 0.2265, 0.4832], ["O", 0.8328, 0.9155, 0.8792], ["O", 0.6162, 0.6589, 0.878], ["O", 0.2625, 0.4535, 0.9606], ["O", 0.1749, 0.1805, 0.4117], ["O", 0.0491, 0.1052, 0.7369], ["O", 0.2813, 0.7538, 0.4159], ["O", 0.2708, 0.9897, 0.4648], ["Nb", 0.9886, 0.2251, 0.8396], ["O", 0.5578, 0.9195, 0.8739], ["O", 0.2148, 0.0464, 0.9656], ["O", 0.6473, 0.6612, 0.3909], ["Nb", 0.6634, 0.1219, 0.7049], ["O", 0.3671, 0.3362, 0.8814], ["O", 0.3707, 0.9056, 0.7097], ["O", 0.5708, 0.9986, 0.6808], ["O", 0.5185, 0.0232, 0.5044], ["O", 0.8031, 0.266, 0.4117], ["Nb", 0.4338, 0.8878, 0.6582], ["O", 0.6178, 0.349, 0.4543], ["Nb", 0.3586, 0.0816, 0.5005], ["Nb", 0.5462, 0.9989, 0.8327], ["O", 0.9355, 0.883, 0.7719], ["O", 0.6572, 0.1404, 0.8318], ["O", 0.0306, 0.9576, 0.9191], ["O", 0.6893, 0.8892, 0.8129], ["O", 0.0006, 0.0061, 0.4243], ["O", 0.9806, 0.1904, 0.5883], ["Nb", 0.3312, 0.5978, 0.6516], ["Nb", 0.7621, 0.9065, 0.7629], ["O", 0.7805, 0.7345, 0.9173], ["O", 0.2178, 0.1508, 0.8938], ["O", 0.5478, 0.7396, 0.9598], ["O", 0.3822, 0.4557, 0.4835], ["O", 0.7091, 0.1869, 0.6586], ["O", 0.3948, 0.0948, 0.8385], ["Nb", 0.3467, 0.9638, 0.7575], ["O", 0.3496, 0.3092, 0.8045], ["O", 0.0502, 0.7121, 0.5803], ["O", 0.4581, 0.5457, 0.4207], ["O", 0.7172, 0.5303, 0.9594], ["O", 0.0281, 0.2172, 0.9616], ["O", 0.7481, 0.1965, 0.5013], ["O", 0.835, 0.6865, 0.835], ["O", 0.102, 0.9626, 0.5836], ["Nb", 0.317, 0.3527, 0.5228], ["O", 0.539, 0.229, 0.7174], ["O", 0.6234, 0.1264, 0.9892], ["O", 0.5237, 0.9318, 0.6156], ["O", 0.009, 0.8593, 0.6507], ["O", 0.3741, 0.8786, 0.9874], ["O", 0.1587, 0.2906, 0.5413], ["O", 0.8463, 0.8508, 0.3915], ["Ga", 0.3718, 0.8632, 0.4441], ["O", 0.9936, 0.1308, 0.6657], ["Nb", 0.0884, 0.1221, 0.4537], ["Nb", 0.9981, 0.5551, 0.4671], ["Nb", 0.7327, 0.7724, 0.8602], ["O", 0.2209, 0.5706, 0.6892], ["O", 0.3787, 0.3084, 0.4071], ["Nb", 0.3919, 0.3919, 0.9315], ["O", 0.2859, 0.0674, 0.5466], ["O", 0.1281, 0.3248, 0.843], ["O", 0.9763, 0.2371, 0.4607], ["O", 0.8988, 0.1107, 0.8004], ["O", 0.6964, 0.7884, 0.7391], ["O", 0.3567, 0.1327, 0.7543], ["O", 0.9692, 0.1761, 0.886], ["Ga", 0.4636, 0.3888, 0.4423], ["Nb", 0.0502, 0.2751, 0.6289], ["O", 0.8457, 0.4512, 0.4806], ["Nb", 0.6387, 0.0692, 0.621], ["Nb", 0.4371, 0.294, 0.7591], ["O", 0.6213, 0.1229, 0.3894], ["O", 0.3519, 0.4044, 0.7311], ["O", 0.4571, 0.717, 0.6616], ["O", 0.1228, 0.6242, 0.9879]]}, "definitions": "The barrier for holes is the channel's valence edge less the insulator's, and that for electrons is the insulator's conduction edge less the channel's. By our own rule, the glass's valence edge passes over one filled level for every 20 anions, which in oxides usually puts it 0.2 to 0.7 eV under the highest, and with nitrogen can put it further. Its conduction edge passes over up to as many empty levels that are spread over fewer than ten atoms.", "run_times": ["r²SCAN and HSE06 on the channel's crystal in our DFT code (8 atoms): 26 s on 16 vCPUs (Intel Xeon).", "melt, quench and vibrations of the glass with PET-MAD, 6 runs (99 atoms): 1,712 to 1,786 s each on 4 vCPUs (AMD EPYC).", "r²SCAN relaxation of the glass in our DFT code, 6 runs (99 atoms): 192 to 906 s each on 16 vCPUs (AMD EPYC, Intel Xeon).", "levels of the glass in our DFT code, once with HSE06 and twice with dielectric-dependent PBE0, 6 runs (99 atoms): 352 to 685 s each on 16 vCPUs (AMD EPYC, Intel Xeon).", "melt and quench of the insulator on the channel with PET-MAD, 10 runs (216 atoms): 612 to 1,655 s each on 16 vCPUs (AMD EPYC, Intel Xeon).", "r²SCAN relaxation of the stack in our DFT code, 10 runs (216 atoms): 164 to 648 s each on 16 vCPUs (AMD EPYC, Intel Xeon)."]}